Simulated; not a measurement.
{"formula": "Sc3MnSi3", "space_group": "C2/m", "property": "electric field gradients and quadrupole couplings", "method": {"name": "r²SCAN", "program": "dft", "known_error": "In our tests on 74 crystals, none a known magnet or with a U, 83 quadrupole couplings lay typically 10% from the measured ones, but small ones can be far off, and in four salts with nearly degenerate d orbitals Fe's Mössbauer splittings were mostly 1.6 to 3 times too large."}, "notes": ["The gradients are for atoms at rest. Vzz is the tensor's principal value of largest size. A coupling is the size of eQVzz/h, for the isotope's tabulated quadrupole moment Q (Stone, IAEA, INDC(NDS)-0833, 2021). A site's number counts its element's sites in the structure's order.", "The gradients are those of the magnetic state, whose order, uneven filling of the orbitals or slight distortion can give a site a gradient or an asymmetry that the structure's symmetry forbids. Where it makes a site's atoms differ, the largest is given. An NQR line leaves out the hyperfine field of that order, which would split it.", "The remaining notes are on the crystal's structure and ground state.", "r²SCAN can give a metal moments that are too large, or that the real one lacks, and can choose the wrong order."], "caution": "Some of these results are doubtful; see the notes after them.", "values": {"sites": {"Sc1": {"Vzz_1e21_V_per_m2": -1.16, "asymmetry": 0.01, "Vzz_axis": "towards a neighbouring Mn", "isotope": "45Sc", "quadrupole_coupling_size_MHz": 6.19, "highest_NQR_line_MHz": 1.33}, "Sc2": {"Vzz_1e21_V_per_m2": -0.9, "asymmetry": 0.56, "Vzz_axis": "at 49° to its shortest bond (to Si)", "isotope": "45Sc", "quadrupole_coupling_size_MHz": 4.79, "highest_NQR_line_MHz": 0.993}, "Sc3": {"Vzz_1e21_V_per_m2": -1.28, "asymmetry": 0.32, "Vzz_axis": "towards a neighbouring Si", "isotope": "45Sc", "quadrupole_coupling_size_MHz": 6.82, "highest_NQR_line_MHz": 1.45}, "Mn": {"Vzz_1e21_V_per_m2": -2.16, "asymmetry": 0.37, "isotope": "55Mn", "quadrupole_coupling_size_MHz": 17.2, "highest_NQR_line_MHz": 5.04}, "Si1": {"Vzz_1e21_V_per_m2": 2.43, "asymmetry": 0.77}, "Si2": {"Vzz_1e21_V_per_m2": -2.25, "asymmetry": 0.38}, "Si3": {"Vzz_1e21_V_per_m2": 2.6, "asymmetry": 0.1}}}, "structure": {"cell": {"a": 10.089, "b": 3.996, "c": 12.872, "beta": 109.87}, "sites": [["Sc", "4i", 0.0172, 0, 0.3757], ["Sc", "4i", 0.1042, 0, 0.9227], ["Sc", "4i", 0.2398, 0, 0.2272], ["Mn", "4i", 0.2586, 0, 0.5925], ["Si", "4i", 0.3746, 0, 0.4542], ["Si", "4i", 0.386, 0, 0.9246], ["Si", "4i", 0.4652, 0, 0.7676]], "relaxed_in": "r²SCAN", "starting_structure": "a guess, made by putting other elements into another crystal's structure, and relaxing or resizing it with learned potentials"}, "ground_state": {"method": "r²SCAN", "program": "dft", "energy_above_hull_meV_per_atom": 10, "magnetic_order": "antiferromagnetic"}, "notes_on_the_results": {"notes": ["At Mn, Si1, Si2 and Si3, a coarser mesh of k-points may change the gradient by up to a quarter, or by 0.04 × 10²¹ V/m² where it is small."]}, "run_times": {"this_property": ["r²SCAN single point with electric field gradients, 2 runs (28 atoms, spin-polarised): 2.0 min (144 k-points) and 2.6 min (240 k-points) on 16 vCPUs (AMD EPYC)."]}}